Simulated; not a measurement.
{"formula": "Rb3Ag2PbCl9", "space_group": "P-3m1", "property": "orbital make-up of the electronic states", "method": {"name": "r²SCAN+rVV10, with Löwdin's projections of the states", "program": "our DFT code", "known_error": "In our tests on 61 crystals, our DFT code and VASP agreed within 0.05 eV on a centre and 1 point on a share nine times in ten, but another choice of orbitals often changes a share by 10 to 60% of itself, and typically moves a centre by 0.1 eV, or by 0.3 for an early metal's d and 0.7 for a metal's p."}, "notes": ["Our DFT code projects the states on free atoms' orbitals, made orthogonal by Löwdin's method, and our own script averages over energy, so counts and shares are approximate.", "A shell's centre is the mean energy of the middle 80% of its filled states, over all its element's atoms, and its marks are the means around their 10% and 90% points. Its count includes its share of the bonds, so a formally empty shell has one too.", "Energies are from the Fermi level, and states are counted down to −12 eV, or −17 for Rb 4p, Pb 6s, Pb 6p and Cl 3p. A shell may have gaps between its marks, so its centre is a mean and needn't be a level. Weight in a distant band can pull a mark far out, and the centre too.", "Densities of states are of both spins, and are converged to about 5%, except beside narrow peaks and in dips. Those at the Fermi level are averaged over about 0.1 eV, so beside a steep edge they take in its tail.", "The empty d shell of Rb isn't projected on, though those of Ca, Sr and Ba are. So the other atoms' figures take in part of that weight, and can read up to about a fifth higher than they would beside one of those three.", "The rest of the states lies in shells that aren't named, such as most elements' outer s, or in no orbital, as between the atoms. Most metals' empty p shells aren't projected on, so their neighbours' counts and shares take in part of that weight.", "These states are calculated without spin–orbit coupling, which would split Pb 6p and Rb 4p."], "caution": "The crystal's structure or ground state is in some doubt; see the notes after the results.", "values": {"filled_shells": {"Rb 4p": {"electrons_per_atom": 6.0, "centre_eV": -10.07, "lower_mark_eV": -10.1, "upper_mark_eV": -10.0}, "Ag 4d": {"electrons_per_atom": 9.6, "centre_eV": -3.23, "lower_mark_eV": -4.8, "upper_mark_eV": -1.4}, "Pb 6s": {"electrons_per_atom": 1.7, "centre_eV": -7.1, "lower_mark_eV": -11.3, "upper_mark_eV": -1.3}, "Pb 6p": {"electrons_per_atom": 1.5, "centre_eV": null, "lower_mark_eV": null, "upper_mark_eV": -1.9}, "Cl 3p": {"electrons_per_atom": 5.6, "centre_eV": -2.64, "lower_mark_eV": -4.6, "upper_mark_eV": -1.5}}, "states_at_the_fermi_level_per_eV_per_atom": 0.35, "mean_states_per_eV_per_atom_in_ranges_from_the_fermi_level": {"−1.5 to 0 eV": 0.27, "−0.3 to 0 eV": 0.35, "0 to 0.3 eV": 0.24, "0 to 1.5 eV": 0.089}, "shares_at_the_fermi_level_percent": {"Cl 3p": 57, "Ag 4d": 34, "Pb 6s": 4, "Pb 6p": 2, "the rest": 4}, "states_at_the_fermi_level_per_eV_per_atom_of_its_element": {"Ag 4d": 0.87, "Pb 6s": 0.2, "Pb 6p": 0.079, "Cl 3p": 0.33}}, "structure": {"cell": {"a": 7.334, "c": 9.075}, "sites": [["Rb", "1a", 0, 0, 0], ["Rb", "2d", "1/3", "2/3", 0.3082], ["Ag", "2d", "1/3", "2/3", 0.8427], ["Pb", "1b", 0, 0, 0.5], ["Cl", "3e", 0.5, 0, 0], ["Cl", "6i", 0.1711, 0.8289, 0.6714]], "relaxed_in": "r²SCAN+rVV10", "starting_structure": "a calculated one from the Alexandria database"}, "ground_state": {"method": "r²SCAN+rVV10", "program": "our DFT code", "energy_above_hull_meV_per_atom": 37, "magnetic_order": "none"}, "notes_on_the_results": {"notes": ["Part of Pb 6p lies far down, among the s bands, which pull its lower mark down to −15.2 eV, and can pull its centre too, which comes out at −6.74 eV, so neither is given as a value.", "Within 1.5 eV of the Fermi level the density of states, per eV and atom and averaged over about 0.1 eV, is highest (1.09) at the lower end of that range. Within 1.5 eV of the Fermi level it is lowest (0.000) at the upper end of that range.", "The remaining notes are on the crystal's structure and ground state.", "The ground state's Fermi level lies about 1.0 eV below a gap of about 2.6 eV, with 2 holes between them for every 15 atoms.", "In our runs, under 1% of the halogen-rich crystals that began from a measured structure were metals without moments. So the real crystal may distort, split its valences or take moments, and have a gap, though HSE06 seldom opened one in such a metal's own structure."]}, "run_times": {"this_property": ["Our DFT code, r²SCAN+rVV10 single point with density of states (15 atoms, 144 k-points, 968-point k-mesh for the density of states): 53 s on 16 vCPUs (Intel Xeon)."]}}